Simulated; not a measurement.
{"formula": "CsBa2UO5", "space_group": "Immm", "property": "magnetic ground state among collinear orders", "method": {"name": "r²SCAN+U (U = 1 eV on uranium)", "program": "dft", "known_error": "On oxides and halides of Ce and uranium we have tested it on only two measured magnets, which are too few to give its error."}, "notes": ["The moments are spins alone, and a site's is that within a sphere whose radius is about 0.4 of its atom's shortest bond.", "A label such as O2 counts that element's sites, in the structure's order.", "The values with spin–orbit coupling rest on a further run, with no atom moved and the spins started along c. All the others leave it out. A small change in an actinide's spin doesn't show that the coupling matters little.", "The moments on uranium are the spins alone, without the orbital moment, which opposes the spin and is usually as large or larger. The real moments on uranium, and their order, may be quite different, or they may vanish.", "In our tests on UO₂, CeO₂ and CeF₃, the gap in r²SCAN+U was about 1 to 3 eV too narrow (against the measured gaps in Chen and Kaltsoyannis, J. Phys. Chem. C 126, 11426, 2022; Lukens et al., Chemical Science, 2023; and Itoh et al., Journal of Luminescence, 2009).", "With spin–orbit coupling a gap in r²SCAN+U is usually too narrow, so it needn't be nearer the real one than the gap without."], "caution": "Some of these results are doubtful; see the notes after them.", "structure": {"cell": {"a": 4.435, "b": 6.722, "c": 12.256}, "sites": [["Cs", "2a", 0, 0, 0], ["Ba", "4j", 0.5, 0, 0.2735], ["U", "2c", 0.5, 0.5, 0], ["O", "2d", 0.5, 0, 0.5], ["O", "8l", 0, 0.2115, 0.3689]], "relaxed_in": "r²SCAN+U (U = 1 eV on uranium)", "starting_structure": "a calculated one from the Alexandria database"}, "values": {"magnetic_order": "antiferromagnetic", "kind_of_order_is_decided_in_this_method": true, "net_moment_μB_per_formula_unit": 0.0, "site_moments_μB": {"U": [0.91, -0.91], "O2": [0.03, -0.03]}, "with_spin_orbit": {"sizes_of_spin_moments_μB": {"U": 0.85}}, "without_it_on_the_same_k_points": {"sizes_of_spin_moments_μB": {"U": 0.91}}, "list_of_orders": [{"order": "the ground state's order (spins opposed in all of the U–U pairs at 4.43 Å, all at 6.72 Å and half at 7.33 Å)", "energy_meV_per_magnetic_atom": -2.8}, {"order": "spins opposed in all of the U–U pairs at 4.43 Å, none at 6.72 Å and half at 7.33 Å", "energy_meV_per_magnetic_atom": -2.8}, {"order": "spins opposed in none of the U–U pairs at 4.43 Å, none at 6.72 Å and all at 7.33 Å", "energy_meV_per_magnetic_atom": -0.1}, {"order": "spins opposed in none of the U–U pairs at 4.43 Å, all at 6.72 Å and half at 7.33 Å", "energy_meV_per_magnetic_atom": 0.0}, {"order": "parallel spins", "energy_meV_per_magnetic_atom": 0}]}, "ground_state": {"method": "r²SCAN+U", "program": "dft", "energy_above_hull_meV_per_atom": 0}, "notes_on_the_results": {"notes": ["By their coarse meshes of k-points, the list's energies can be several meV off.", "One compound that might be among its lowest competing phases, Ba₁₇U₁₁O₄₂ (from the Materials Project, space group P-1, with 70 atoms in its primitive cell), went uncalculated, so the energy above the hull may be too low.", "Spins are opposed in all of the U–U pairs at 4.43 Å. The spins form alternating (110) layers, 3.7 Å apart. The pairs that O bridges at over 140° are U–O–U at 4.43 Å (180°), all opposed.", "This is the lowest state found from six collinear starts. The list's distances and energies, per U, are from rougher runs with fewer k-points, on the structure relaxed from parallel spins. With the full k-points, and relaxed only where that promised a gain, this state lies 2.8 meV per U below parallel spins. Relaxing this order promised next to no gain, so its structure is the one to which the parallel start relaxed. The list leaves out the state without moments, which lies at +854.", "The electrons with a U may settle in several states, and this is the lowest that a search found in this cell."]}}